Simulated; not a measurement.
{"material": "monolayer MoSSe (Se side down) on Td-MoTe₂", "family": "contacts to monolayer semiconductors", "design": {"channel": "Se-down-MoSSe", "contact": "Td-MoTe2", "face": null}, "system": "monolayer MoSSe (Se side down) on Td-MoTe₂", "channel": "MoSSe (Se side down)", "contact": "Td-MoTe₂", "contact_structure": "Td, of 1T′ sheets", "contact_face": "(001)", "method": "One unstrained sheet on a slab of the contact, relaxed in r²SCAN+rVV10 by our DFT code, with 0.1 eV of Gaussian smearing, from a structure that the learned potential PET-MAD had chosen and relaxed. The free sheet's HSE06 band edges, with spin–orbit shifts from r²SCAN in VASP, are placed by the electrostatic potential at the sheet's innermost atoms. The values are the cells' weighted mean.", "check_against_measurements": {"summary": "Against published spectra of 18 monolayers on clean conductors (such as those of Bruix et al.), hole barriers were 0.20 eV off (root mean square, and 0.64 at worst), and the change from one channel to another 0.13 eV off, while three monolayer transistors' electron barriers (Xing et al. and Liu et al.) were 0.16 to 0.63 eV under the calculated ones. The change from one contact to another is much less sure: in those spectra it was 0.23 eV off, no better than predicting no change (0.20), and in devices, mostly of thicker flakes that were calculated as one sheet, it was 0.34 eV off against 0.42, a gain that rests on one laboratory's series, with only 5 of 14 large calculated changes measured at half their size or more. One more measured contact gave no result, as its relaxation didn't settle. A later comparison, with one spectrum each of MoSSe, WSSe, PtTe₂, phosphorene, arsenene and PbI₂ (such as that of Sakano et al.), was worse: their hole barriers were 0.38 eV off (0.73 for phosphorene), and a change of channel 0.41 eV, against 0.73 for predicting none. Beyond those, only the dichalcogenides of Mo and W, PtSe₂, InSe and GaSe were compared. The other properties, the metallic compounds and most of the other contacts weren't.", "properties": {"electron barrier": {"bar": "missed, with an error of 0.23 eV in a change of contact in spectra, against 0.20 for predicting no change, though it met the bar in devices and, over all the spectra, for a change of channel", "least_change_taken_as_resolved": "0.45 eV"}, "hole barrier": {"bar": "missed, with an error of 0.23 eV in a change of contact in spectra, against 0.20 for predicting no change, though it met the bar in devices and, over all the spectra, for a change of channel", "least_change_taken_as_resolved": "0.45 eV"}}, "failed": {"a barrier's change between two contacts, against spectra": "an error in a change of 0.23 eV, against a bar of 0.40 and 0.20 for predicting no change, though it beat that against devices"}}, "limits": "This is an ideal, clean and static contact to an undoped sheet, unlike a metal that is evaporated straight onto one. The free sheet's edges are moved rigidly, which leaves out the contact's screening of the gap and the mixing of their states. Barriers read from transistors can be far lower. Only pure Fe, Co and Ni have spin, and no charge density wave is looked for, though a contact's free top layer can relax into one. The sheet can shift one thin slab's work function by up to about 0.3 eV.", "notes": ["its edges are moved with the potential at its middle, so once carriers enter a band that lies on one side, the barriers can be off by about 0.3 eV"], "definitions": "The electron barrier is the sheet's conduction edge less the Fermi level, and the hole barrier the Fermi level less its valence edge. The spacing is between the two facing planes of atoms. The work of separation parts the two without letting either relax.", "free_sheet": {"structure": "Janus 2H", "lattice_A": [3.237, 3.237], "ionisation_energy_eV": 5.588, "electron_affinity_eV": 3.641}, "values": {"electron_barrier_eV": 1.064, "hole_barrier_eV": 0.883, "work_function_of_slab_underside_eV": 4.639, "vacuum_level_change_on_adding_sheet_eV": 0.809, "rigid_work_of_separation_J_per_m2": 0.273, "spacing_between_outer_planes_A": 3.517}, "cells": [{"contact_thickness": "2 layers", "contact_strains": [0.024, -0.0369], "area_A2": 108.87, "weight": 0.679, "values": {"electron_barrier_eV": 1.037, "hole_barrier_eV": 0.91, "work_function_of_slab_underside_eV": 4.596, "vacuum_level_change_on_adding_sheet_eV": 0.825, "rigid_work_of_separation_J_per_m2": 0.274, "spacing_between_outer_planes_A": 3.52}, "largest_force_eV_per_A": 0.024, "structure_from_learned_potential": {"cell_A": [[-6.473, 0.0, 0.0], [0.0, -16.818, 0.0], [0.0, 0.0, 32.288]], "symbols": ["Mo", "S", "Se", "Mo", "S", "Se", "Mo", "S", "Se", "Mo", "S", "Se", "Mo", "S", "Se", "Mo", "S", "Se", "Mo", "S", "Se", "Mo", "S", "Se", "Mo", "S", "Se", "Mo", "S", "Se", "Mo", "S", "Se", "Mo", "S", "Se", "Te", "Te", "Te", "Te", "Te", "Te", "Te", "Te", "Te", "Te", "Mo", "Mo", "Mo", "Mo", "Mo", "Mo", "Mo", "Mo", "Mo", "Mo", "Te", "Te", "Te", "Te", "Te", "Te", "Te", "Te", "Te", "Te", "Te", "Te", "Te", "Te", "Te", "Te", "Te", "Te", "Te", "Te", "Mo", "Mo", "Mo", "Mo", "Mo", "Mo", "Mo", "Mo", "Mo", "Mo", "Te", "Te", "Te", "Te", "Te", "Te", "Te", "Te", "Te", "Te"], "positions_A": [[-6.865, -21.208, 23.722], [-6.87, -19.352, 25.268], [-6.87, -19.321, 22.062], [-3.628, -21.209, 23.72], [-3.631, -19.354, 25.269], [-3.631, -19.329, 22.054], [-5.248, -18.407, 23.749], [-5.246, -16.543, 25.287], [-5.24, -16.528, 22.084], [-6.868, -15.606, 23.763], [-6.87, -13.728, 25.282], [-6.87, -13.745, 22.08], [-2.015, -18.405, 23.747], [-2.013, -16.545, 25.288], [-2.008, -16.532, 22.072], [-3.625, -15.601, 23.761], [-3.63, -13.728, 25.284], [-3.63, -13.741, 22.066], [-5.247, -12.804, 23.749], [-5.246, -10.92, 25.259], [-5.243, -10.952, 22.052], [-6.865, -9.999, 23.722], [-6.869, -8.123, 25.241], [-6.867, -8.138, 22.032], [-2.015, -12.799, 23.746], [-2.012, -10.919, 25.258], [-2.005, -10.942, 22.044], [-3.628, -9.997, 23.719], [-3.632, -8.123, 25.239], [-3.634, -8.132, 22.026], [-5.25, -7.194, 23.709], [-5.248, -5.331, 25.245], [-5.244, -5.316, 22.036], [-2.013, -7.195, 23.707], [-2.012, -5.333, 25.244], [-2.005, -5.318, 22.031], [0.361, -0.002, 18.487], [0.389, -3.37, 18.481], [0.377, -6.725, 18.479], [0.366, -10.083, 18.48], [0.394, -13.445, 18.486], [-2.87, -15.136, 17.924], [-2.87, -1.677, 17.914], [-2.877, -5.044, 17.905], [-2.874, -8.408, 17.901], [-2.874, -11.767, 17.913], [-5.386, -15.139, 16.518], [-5.386, -1.677, 16.514], [-5.386, -5.047, 16.502], [-5.39, -8.409, 16.504], [-5.386, -11.768, 16.509], [-1.25, 0.002, 16.332], [-1.248, -3.363, 16.331], [-1.25, -6.727, 16.324], [-1.251, -10.092, 16.324], [-1.248, -13.455, 16.339], [-3.765, 0.002, 14.949], [-3.763, -3.36, 14.946], [-3.765, -6.729, 14.939], [-3.767, -10.093, 14.94], [-3.763, -13.458, 14.952], [-0.543, -15.134, 14.361], [-0.545, -1.68, 14.358], [-0.549, -5.042, 14.351], [-0.55, -8.409, 14.349], [-0.548, -11.778, 14.356], [-4.596, -15.136, 11.124], [-4.596, -1.682, 11.124], [-4.596, -5.046, 11.124], [-4.596, -8.409, 11.124], [-4.596, -11.773, 11.124], [-1.328, 0.0, 10.54], [-1.328, -3.364, 10.54], [-1.328, -6.727, 10.54], [-1.328, -10.091, 10.54], [-1.328, -13.454, 10.54], [-5.259, 0.0, 9.142], [-5.259, -3.364, 9.142], [-5.259, -6.727, 9.142], [-5.259, -10.091, 9.142], [-5.259, -13.454, 9.142], [-2.93, -15.136, 8.976], [-2.93, -1.682, 8.976], [-2.93, -5.046, 8.976], [-2.93, -8.409, 8.976], [-2.93, -11.773, 8.976], [-0.389, -15.136, 7.558], [-0.389, -1.682, 7.558], [-0.389, -5.046, 7.558], [-0.389, -8.409, 7.558], [-0.389, -11.773, 7.558], [-3.583, 0.0, 7.0], [-3.583, -3.364, 7.0], [-3.583, -6.727, 7.0], [-3.583, -10.091, 7.0], [-3.583, -13.454, 7.0]]}, "structure_after_dft": {"cell_A": [[-6.473, 0.0, 0.0], [0.0, -16.818, 0.0], [0.0, 0.0, 32.288]], "symbols": ["Mo", "S", "Se", "Mo", "S", "Se", "Mo", "S", "Se", "Mo", "S", "Se", "Mo", "S", "Se", "Mo", "S", "Se", "Mo", "S", "Se", "Mo", "S", "Se", "Mo", "S", "Se", "Mo", "S", "Se", "Mo", "S", "Se", "Mo", "S", "Se", "Te", "Te", "Te", "Te", "Te", "Te", "Te", "Te", "Te", "Te", "Mo", "Mo", "Mo", "Mo", "Mo", "Mo", "Mo", "Mo", "Mo", "Mo", "Te", "Te", "Te", "Te", "Te", "Te", "Te", "Te", "Te", "Te", "Te", "Te", "Te", "Te", "Te", "Te", "Te", "Te", "Te", "Te", "Mo", "Mo", "Mo", "Mo", "Mo", "Mo", "Mo", "Mo", "Mo", "Mo", "Te", "Te", "Te", "Te", "Te", "Te", "Te", "Te", "Te", "Te"], "positions_A": [[-6.863, -21.207, 23.632], [-6.866, -19.354, 25.18], [-6.871, -19.313, 21.974], [-3.623, -21.208, 23.633], [-3.628, -19.358, 25.181], [-3.629, -19.324, 21.96], [-5.244, -18.406, 23.67], [-5.241, -16.544, 25.207], [-5.234, -16.523, 22.003], [-6.864, -15.606, 23.69], [-6.868, -13.726, 25.202], [-6.873, -13.747, 22.002], [-2.015, -18.403, 23.669], [-2.008, -16.546, 25.208], [-2.008, -16.529, 21.985], [-3.62, -15.598, 23.688], [-3.627, -13.723, 25.203], [-3.628, -13.741, 21.98], [-5.245, -12.803, 23.673], [-5.242, -10.915, 25.171], [-5.238, -10.956, 21.962], [-6.862, -9.998, 23.637], [-6.865, -8.12, 25.144], [-6.867, -8.14, 21.933], [-2.014, -12.794, 23.672], [-2.007, -10.911, 25.171], [-2.005, -10.945, 21.95], [-3.623, -9.993, 23.636], [-3.629, -8.117, 25.144], [-3.632, -8.134, 21.925], [-5.247, -7.192, 23.617], [-5.244, -5.331, 25.148], [-5.24, -5.311, 21.935], [-2.011, -7.192, 23.617], [-2.006, -5.333, 25.149], [-2.004, -5.316, 21.929], [0.32, -0.003, 18.442], [0.353, -3.376, 18.443], [0.347, -6.725, 18.443], [0.328, -10.082, 18.442], [0.362, -13.444, 18.439], [-2.959, -15.139, 17.902], [-2.957, -1.678, 17.9], [-2.964, -5.046, 17.895], [-2.958, -8.41, 17.892], [-2.962, -11.766, 17.898], [-5.445, -15.138, 16.474], [-5.446, -1.683, 16.476], [-5.442, -5.048, 16.464], [-5.446, -8.407, 16.47], [-5.443, -11.762, 16.468], [-1.342, -0.001, 16.318], [-1.34, -3.364, 16.327], [-1.339, -6.726, 16.323], [-1.341, -10.09, 16.316], [-1.34, -13.451, 16.33], [-3.826, -0.001, 14.913], [-3.82, -3.361, 14.914], [-3.82, -6.728, 14.909], [-3.823, -10.087, 14.907], [-3.821, -13.454, 14.917], [-0.661, -15.132, 14.349], [-0.658, -1.684, 14.348], [-0.665, -5.043, 14.345], [-0.659, -8.406, 14.344], [-0.662, -11.775, 14.345], [-4.596, -15.136, 11.256], [-4.596, -1.682, 11.256], [-4.596, -5.046, 11.256], [-4.596, -8.409, 11.256], [-4.596, -11.773, 11.256], [-1.328, 0.0, 10.674], [-1.328, -3.364, 10.674], [-1.328, -6.727, 10.674], [-1.328, -10.091, 10.674], [-1.328, -13.454, 10.674], [-5.259, 0.0, 9.277], [-5.259, -3.364, 9.277], [-5.259, -6.727, 9.277], [-5.259, -10.091, 9.277], [-5.259, -13.454, 9.277], [-2.93, -15.136, 9.111], [-2.93, -1.682, 9.111], [-2.93, -5.046, 9.111], [-2.93, -8.409, 9.111], [-2.93, -11.773, 9.111], [-0.389, -15.136, 7.705], [-0.389, -1.682, 7.705], [-0.389, -5.046, 7.705], [-0.389, -8.409, 7.705], [-0.389, -11.773, 7.705], [-3.583, 0.0, 7.135], [-3.583, -3.364, 7.135], [-3.583, -6.727, 7.135], [-3.583, -10.091, 7.135], [-3.583, -13.454, 7.135]]}}, {"contact_thickness": "2 layers", "contact_strains": [0.024, 0.0033], "area_A2": 181.45, "weight": 0.321, "values": {"electron_barrier_eV": 1.122, "hole_barrier_eV": 0.825, "work_function_of_slab_underside_eV": 4.732, "vacuum_level_change_on_adding_sheet_eV": 0.775, "rigid_work_of_separation_J_per_m2": 0.271, "spacing_between_outer_planes_A": 3.512}, "largest_force_eV_per_A": 0.01, "structure_from_learned_potential": {"cell_A": [[-6.473, 0.0, 0.0], [0.0, -28.03, 0.0], [0.0, 0.0, 31.931]], "symbols": ["Mo", "S", "Se", "Mo", "S", "Se", "Mo", "S", "Se", "Mo", "S", "Se", "Mo", "S", "Se", "Mo", "S", "Se", "Mo", "S", "Se", "Mo", "S", "Se", "Mo", "S", "Se", "Mo", "S", "Se", "Mo", "S", "Se", "Mo", "S", "Se", "Mo", "S", "Se", "Mo", "S", "Se", "Mo", "S", "Se", "Mo", "S", "Se", "Mo", "S", "Se", "Mo", "S", "Se", "Mo", "S", "Se", "Mo", "S", "Se", "Te", "Te", "Te", "Te", "Te", "Te", "Te", "Te", "Te", "Te", "Te", "Te", "Te", "Te", "Te", "Te", "Mo", "Mo", "Mo", "Mo", "Mo", "Mo", "Mo", "Mo", "Mo", "Mo", "Mo", "Mo", "Mo", "Mo", "Mo", "Mo", "Te", "Te", "Te", "Te", "Te", "Te", "Te", "Te", "Te", "Te", "Te", "Te", "Te", "Te", "Te", "Te", "Te", "Te", "Te", "Te", "Te", "Te", "Te", "Te", "Te", "Te", "Te", "Te", "Te", "Te", "Te", "Te", "Mo", "Mo", "Mo", "Mo", "Mo", "Mo", "Mo", "Mo", "Mo", "Mo", "Mo", "Mo", "Mo", "Mo", "Mo", "Mo", "Te", "Te", "Te", "Te", "Te", "Te", "Te", "Te", "Te", "Te", "Te", "Te", "Te", "Te", "Te", "Te"], "positions_A": [[-9.189, -36.148, 23.373], [-9.189, -34.29, 24.917], [-9.184, -34.272, 21.702], [-5.95, -36.147, 23.375], [-5.949, -34.287, 24.917], [-5.944, -34.265, 21.71], [-7.571, -33.348, 23.396], [-7.574, -31.477, 24.926], [-7.575, -31.475, 21.73], [-9.194, -30.539, 23.396], [-9.188, -28.663, 24.914], [-9.182, -28.68, 21.698], [-4.329, -33.343, 23.392], [-4.334, -31.478, 24.928], [-4.333, -31.475, 21.709], [-5.949, -30.545, 23.4], [-5.949, -28.665, 24.914], [-5.944, -28.688, 21.708], [-7.568, -27.741, 23.379], [-7.57, -25.864, 24.897], [-7.568, -25.881, 21.687], [-9.187, -24.936, 23.361], [-9.184, -23.073, 24.896], [-9.178, -23.061, 21.683], [-4.329, -27.738, 23.376], [-4.333, -25.863, 24.895], [-4.335, -25.874, 21.681], [-5.951, -24.935, 23.364], [-5.948, -23.071, 24.898], [-5.944, -23.06, 21.688], [-7.565, -22.132, 23.374], [-7.568, -20.274, 24.918], [-7.569, -20.247, 21.712], [-9.188, -19.329, 23.394], [-9.184, -17.465, 24.931], [-9.18, -17.46, 21.715], [-4.327, -22.133, 23.372], [-4.329, -20.277, 24.918], [-4.33, -20.256, 21.702], [-5.945, -19.333, 23.398], [-5.943, -17.463, 24.93], [-5.937, -17.46, 21.729], [-7.566, -16.531, 23.403], [-7.569, -14.651, 24.918], [-7.568, -14.674, 21.714], [-9.187, -13.723, 23.381], [-9.185, -11.848, 24.899], [-9.177, -11.86, 21.686], [-4.323, -16.524, 23.4], [-4.329, -14.649, 24.919], [-4.331, -14.664, 21.702], [-5.948, -13.726, 23.384], [-5.947, -11.849, 24.901], [-5.945, -11.867, 21.691], [-7.564, -10.921, 23.368], [-7.57, -9.055, 24.901], [-7.569, -9.045, 21.691], [-4.328, -10.922, 23.365], [-4.333, -9.057, 24.899], [-4.335, -9.048, 21.686], [-0.366, 0.021, 18.146], [-0.334, -3.49, 18.147], [-0.366, -7.0, 18.148], [-0.36, -10.5, 18.148], [-0.349, -13.991, 18.14], [-0.38, -17.506, 18.151], [-0.348, -21.019, 18.14], [-0.359, -24.511, 18.145], [-3.622, -26.267, 17.562], [-3.617, -1.736, 17.578], [-3.617, -5.244, 17.579], [-3.622, -8.744, 17.564], [-3.629, -12.248, 17.565], [-3.624, -15.756, 17.575], [-3.624, -19.255, 17.572], [-3.629, -22.764, 17.561], [-6.155, -26.266, 16.204], [-6.148, -1.738, 16.209], [-6.148, -5.249, 16.21], [-6.155, -8.749, 16.207], [-6.156, -12.246, 16.199], [-6.158, -15.763, 16.21], [-6.158, -19.253, 16.209], [-6.156, -22.77, 16.197], [-2.014, 0.009, 16.016], [-2.009, -3.493, 16.029], [-2.014, -6.995, 16.018], [-2.017, -10.501, 16.017], [-2.018, -14.004, 16.02], [-2.022, -17.508, 16.017], [-2.018, -21.011, 16.018], [-2.017, -24.517, 16.014], [-4.544, 0.009, 14.696], [-4.539, -3.494, 14.704], [-4.544, -6.998, 14.698], [-4.546, -10.499, 14.692], [-4.549, -14.009, 14.698], [-4.551, -17.508, 14.696], [-4.549, -21.009, 14.697], [-4.546, -24.52, 14.689], [-1.342, -26.269, 14.072], [-1.337, -1.745, 14.079], [-1.338, -5.24, 14.08], [-1.342, -8.746, 14.076], [-1.35, -12.253, 14.072], [-1.344, -15.754, 14.077], [-1.344, -19.258, 14.076], [-1.351, -22.761, 14.07], [-4.596, -26.278, 11.075], [-4.596, -1.752, 11.075], [-4.596, -5.256, 11.075], [-4.596, -8.76, 11.075], [-4.596, -12.263, 11.075], [-4.596, -15.767, 11.075], [-4.596, -19.271, 11.075], [-4.596, -22.775, 11.075], [-1.328, 0.0, 10.454], [-1.328, -3.504, 10.454], [-1.328, -7.008, 10.454], [-1.328, -10.511, 10.454], [-1.328, -14.015, 10.454], [-1.328, -17.519, 10.454], [-1.328, -21.023, 10.454], [-1.328, -24.526, 10.454], [-5.259, 0.0, 9.128], [-5.259, -3.504, 9.128], [-5.259, -7.008, 9.128], [-5.259, -10.511, 9.128], [-5.259, -14.015, 9.128], [-5.259, -17.519, 9.128], [-5.259, -21.023, 9.128], [-5.259, -24.526, 9.128], [-2.93, -26.278, 8.941], [-2.93, -1.752, 8.941], [-2.93, -5.256, 8.941], [-2.93, -8.76, 8.941], [-2.93, -12.263, 8.941], [-2.93, -15.767, 8.941], [-2.93, -19.271, 8.941], [-2.93, -22.775, 8.941], [-0.389, -26.278, 7.58], [-0.389, -1.752, 7.58], [-0.389, -5.256, 7.58], [-0.389, -8.76, 7.58], [-0.389, -12.263, 7.58], [-0.389, -15.767, 7.58], [-0.389, -19.271, 7.58], [-0.389, -22.775, 7.58], [-3.583, 0.0, 7.0], [-3.583, -3.504, 7.0], [-3.583, -7.008, 7.0], [-3.583, -10.511, 7.0], [-3.583, -14.015, 7.0], [-3.583, -17.519, 7.0], [-3.583, -21.023, 7.0], [-3.583, -24.526, 7.0]]}, "structure_after_dft": {"cell_A": [[-6.473, 0.0, 0.0], [0.0, -28.03, 0.0], [0.0, 0.0, 31.931]], "symbols": ["Mo", "S", "Se", "Mo", "S", "Se", "Mo", "S", "Se", "Mo", "S", "Se", "Mo", "S", "Se", "Mo", "S", "Se", "Mo", "S", "Se", "Mo", "S", "Se", "Mo", "S", "Se", "Mo", "S", "Se", "Mo", "S", "Se", "Mo", "S", "Se", "Mo", "S", "Se", "Mo", "S", "Se", "Mo", "S", "Se", "Mo", "S", "Se", "Mo", "S", "Se", "Mo", "S", "Se", "Mo", "S", "Se", "Mo", "S", "Se", "Te", "Te", "Te", "Te", "Te", "Te", "Te", "Te", "Te", "Te", "Te", "Te", "Te", "Te", "Te", "Te", "Mo", "Mo", "Mo", "Mo", "Mo", "Mo", "Mo", "Mo", "Mo", "Mo", "Mo", "Mo", "Mo", "Mo", "Mo", "Mo", "Te", "Te", "Te", "Te", "Te", "Te", "Te", "Te", "Te", "Te", "Te", "Te", "Te", "Te", "Te", "Te", "Te", "Te", "Te", "Te", "Te", "Te", "Te", "Te", "Te", "Te", "Te", "Te", "Te", "Te", "Te", "Te", "Mo", "Mo", "Mo", "Mo", "Mo", "Mo", "Mo", "Mo", "Mo", "Mo", "Mo", "Mo", "Mo", "Mo", "Mo", "Mo", "Te", "Te", "Te", "Te", "Te", "Te", "Te", "Te", "Te", "Te", "Te", "Te", "Te", "Te", "Te", "Te"], "positions_A": [[-9.186, -36.147, 23.315], [-9.182, -34.292, 24.858], [-9.182, -34.269, 21.635], [-5.947, -36.146, 23.316], [-5.943, -34.288, 24.857], [-5.937, -34.258, 21.65], [-7.566, -33.347, 23.343], [-7.57, -31.476, 24.871], [-7.577, -31.472, 21.672], [-9.19, -30.535, 23.348], [-9.182, -28.658, 24.856], [-9.181, -28.68, 21.633], [-4.321, -33.341, 23.342], [-4.328, -31.477, 24.872], [-4.329, -31.474, 21.647], [-5.945, -30.545, 23.349], [-5.943, -28.663, 24.855], [-5.937, -28.691, 21.649], [-7.563, -27.74, 23.324], [-7.566, -25.862, 24.831], [-7.568, -25.884, 21.619], [-9.185, -24.934, 23.304], [-9.18, -23.072, 24.833], [-9.179, -23.061, 21.613], [-4.324, -27.734, 23.324], [-4.33, -25.858, 24.832], [-4.332, -25.875, 21.612], [-5.948, -24.934, 23.304], [-5.945, -23.07, 24.832], [-5.942, -23.056, 21.618], [-7.564, -22.13, 23.315], [-7.568, -20.273, 24.856], [-7.573, -20.242, 21.652], [-9.189, -19.326, 23.342], [-9.182, -17.462, 24.871], [-9.183, -17.459, 21.647], [-4.324, -22.132, 23.315], [-4.329, -20.277, 24.858], [-4.33, -20.254, 21.635], [-5.944, -19.331, 23.343], [-5.941, -17.461, 24.87], [-5.933, -17.457, 21.669], [-7.565, -16.531, 23.348], [-7.568, -14.648, 24.855], [-7.573, -14.676, 21.651], [-9.187, -13.719, 23.324], [-9.18, -11.844, 24.832], [-9.179, -11.859, 21.612], [-4.321, -16.52, 23.347], [-4.329, -14.643, 24.855], [-4.33, -14.665, 21.632], [-5.948, -13.726, 23.324], [-5.945, -11.847, 24.831], [-5.942, -11.868, 21.618], [-7.562, -10.919, 23.303], [-7.566, -9.056, 24.832], [-7.568, -9.041, 21.62], [-4.326, -10.919, 23.304], [-4.33, -9.057, 24.833], [-4.332, -9.046, 21.614], [-0.355, 0.009, 18.122], [-0.313, -3.505, 18.116], [-0.349, -7.016, 18.124], [-0.336, -10.514, 18.126], [-0.315, -14.001, 18.123], [-0.363, -17.518, 18.122], [-0.321, -21.037, 18.124], [-0.329, -24.524, 18.127], [-3.618, -26.281, 17.556], [-3.618, -1.747, 17.559], [-3.618, -5.26, 17.559], [-3.617, -8.759, 17.556], [-3.622, -12.26, 17.556], [-3.618, -15.771, 17.562], [-3.617, -19.267, 17.561], [-3.623, -22.776, 17.557], [-6.151, -26.274, 16.19], [-6.148, -1.742, 16.189], [-6.146, -5.266, 16.188], [-6.15, -8.763, 16.191], [-6.146, -12.256, 16.183], [-6.15, -15.765, 16.194], [-6.151, -19.273, 16.196], [-6.146, -22.781, 16.184], [-2.014, 0.004, 15.997], [-2.01, -3.504, 16.009], [-2.013, -7.013, 15.999], [-2.012, -10.509, 16.004], [-2.011, -14.015, 16.011], [-2.016, -17.518, 15.997], [-2.011, -21.024, 16.01], [-2.011, -24.527, 16.007], [-4.545, 0.003, 14.677], [-4.541, -3.504, 14.685], [-4.543, -7.011, 14.677], [-4.541, -10.509, 14.676], [-4.54, -14.016, 14.682], [-4.549, -17.519, 14.681], [-4.541, -21.021, 14.683], [-4.54, -24.528, 14.677], [-1.349, -26.275, 14.062], [-1.351, -1.754, 14.065], [-1.352, -5.255, 14.066], [-1.347, -8.762, 14.061], [-1.357, -12.265, 14.065], [-1.349, -15.763, 14.066], [-1.349, -19.275, 14.067], [-1.357, -22.774, 14.066], [-4.596, -26.278, 11.166], [-4.596, -1.752, 11.166], [-4.596, -5.256, 11.166], [-4.596, -8.76, 11.166], [-4.596, -12.263, 11.166], [-4.596, -15.767, 11.166], [-4.596, -19.271, 11.166], [-4.596, -22.775, 11.166], [-1.328, 0.0, 10.548], [-1.328, -3.504, 10.548], [-1.328, -7.008, 10.548], [-1.328, -10.511, 10.548], [-1.328, -14.015, 10.548], [-1.328, -17.519, 10.548], [-1.328, -21.023, 10.548], [-1.328, -24.526, 10.548], [-5.259, 0.0, 9.226], [-5.259, -3.504, 9.226], [-5.259, -7.008, 9.226], [-5.259, -10.511, 9.226], [-5.259, -14.015, 9.226], [-5.259, -17.519, 9.226], [-5.259, -21.023, 9.226], [-5.259, -24.526, 9.226], [-2.93, -26.278, 9.034], [-2.93, -1.752, 9.034], [-2.93, -5.256, 9.034], [-2.93, -8.76, 9.034], [-2.93, -12.263, 9.034], [-2.93, -15.767, 9.034], [-2.93, -19.271, 9.034], [-2.93, -22.775, 9.034], [-0.389, -26.278, 7.681], [-0.389, -1.752, 7.681], [-0.389, -5.256, 7.681], [-0.389, -8.76, 7.681], [-0.389, -12.263, 7.681], [-0.389, -15.767, 7.681], [-0.389, -19.271, 7.681], [-0.389, -22.775, 7.681], [-3.583, 0.0, 7.097], [-3.583, -3.504, 7.097], [-3.583, -7.008, 7.097], [-3.583, -10.511, 7.097], [-3.583, -14.015, 7.097], [-3.583, -17.519, 7.097], [-3.583, -21.023, 7.097], [-3.583, -24.526, 7.097]]}}], "notes_on_the_results": {"notes": ["the sheet is polar, so its ionisation energy and affinity are those of the side that faces the contact; on the free sheet's far side the vacuum level differs from that side's by +0.74 eV, in r²SCAN"]}, "run_times": ["starting structure from the learned potential PET-MAD, 2 runs (96 to 156 atoms): 58 to 75 s each on 16 vCPUs (AMD EPYC).", "r²SCAN+rVV10 relaxation in our DFT code, 2 runs (96 to 156 atoms): 659 to 3,894 s each on 60 vCPUs (AMD EPYC).", "r²SCAN+rVV10 single point in our DFT code, 2 runs (96 to 156 atoms): 113 to 349 s each on 60 vCPUs (AMD EPYC, Intel Xeon).", "r²SCAN+rVV10 single points on the whole and its two parts in our DFT code, 2 runs (96 to 156 atoms): 224 to 378 s each on 60 vCPUs (AMD EPYC)."]}